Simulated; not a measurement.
{"formula": "La2Rh5Zn2Sn", "space_group": "P4/mbm", "property": "Bader charges", "method": {"name": "r²SCAN, with Bader's analysis of the density", "program": "our DFT code", "known_error": "In our tests on over 100 crystals, our DFT code's and VASP's mean charges of an element differed by 0.01 e in the median, and by about 0.3 e at most, in perchlorates, where our DFT code's match a calculation with all the electrons."}, "notes": ["A Bader charge is not an oxidation state: in a salt it's usually smaller, and in an alloy it also counts how the atoms share the space.", "Our own script averages the atoms' charges, and gives any maximum of the density on a bond between two like atoms of a non-metal or metalloid to those atoms.", "Electrons between the atoms, as in an electride, count as an atom's unless the density has a maximum there.", "The values leave out spin–orbit coupling."], "values": {"mean_charges_e": {"La": 1.47, "Rh": -0.72, "Zn": 0.13, "Sn": 0.4}, "mean_basin_volumes_Å3": {"La": 19.4, "Rh": 19.3, "Zn": 11.7, "Sn": 19.0}}, "structure": {"cell": {"a": 9.846, "c": 3.663}, "sites": [["La", "4g", 0.1758, 0.6758, 0], ["Rh", "2c", 0, 0.5, 0.5], ["Rh", "8j", 0.0664, 0.2078, 0.5], ["Zn", "4g", 0.3782, 0.8782, 0], ["Sn", "2a", 0, 0, 0]], "relaxed_in": "r²SCAN", "starting_structure": "a calculated one from the Alexandria database"}, "ground_state": {"method": "r²SCAN", "program": "our DFT code", "energy_above_hull_meV_per_atom": 40, "magnetic_order": "none"}, "run_times": {"this_property": ["Our DFT code, r²SCAN single point with Bader charges (20 atoms, 252 k-points): 20 s on 16 vCPUs (Intel Xeon)."]}}